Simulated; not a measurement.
{"series": "Wet etching by HF, with 3 further water molecules: Si–NHSiH₃, with NH₂ or OSiH₃ on the centre", "what_changes": "the number of OSiH₃ groups on the centre", "about": "These values are gathered from the members' own records, and the series may have further members that aren't given here. A pair of members is compared in the methods that have both. The methods disagree on it if two put it in opposite orders, each by more than any stated margin, and it's otherwise too close to tell if one is within that margin. Signs are counted likewise. A percentage is null where the mean size is within the margin. Agreement between methods doesn't show that they're right.", "quantities": [{"quantity": "the free-energy barrier at 25 °C, in kJ/mol, as the largest rise from the separate reactants, their complex or an intermediate", "methods_and_checks": ["Each cluster is a free molecule, whose name gives the bond that breaks after a dash, or as atoms 1 and 2 of its SMILES, and one step's rate isn't a film's etch rate. The functionals' values are def2-TZVPD single points by PySCF 2.15.1, in SMD water unless another continuum is named, on B3LYP-D4's structures, which a learned potential proposed, and with B3LYP-D4's vibrations. Any CCSD(T) is Psi4 1.11's DLPNO, with MP2's correction to the basis limit and ωB97M-V's solvation. The separate reactants are the cluster alone, and the etchant with its waters, each at 1 mol/L but for water, which is pure. Every method's barrier is along the path whose top is the lowest found by ωB97M-V, though it may start from a minimum beside that path, and every method's highest free energy is on that same path, which needn't be the lowest by the other methods. These calculations missed their check against measurements. ωB97M-V's barriers are 13 kJ/mol (17%) off on average for molecules in water, and order 49 of 53 clearly different pairs rightly, but its differences are about as far off as the measured ones are large. Against films' etch rates it's 27 kJ/mol (30%) off for Si, Ge and their compounds, and 44 (54%) too low for metals' oxides. It orders only 24 of 35 clear pairs of films rightly, and wrongly makes nitride faster than silica in dilute HF, and Ge slower than Si in H₂O₂."]}, {"quantity": "the path's highest free energy above the separate reactants at 25 °C, in kJ/mol", "methods_and_checks": ["Each cluster is a free molecule, whose name gives the bond that breaks after a dash, or as atoms 1 and 2 of its SMILES, and one step's rate isn't a film's etch rate. The functionals' values are def2-TZVPD single points by PySCF 2.15.1, in SMD water unless another continuum is named, on B3LYP-D4's structures, which a learned potential proposed, and with B3LYP-D4's vibrations. Any CCSD(T) is Psi4 1.11's DLPNO, with MP2's correction to the basis limit and ωB97M-V's solvation. The separate reactants are the cluster alone, and the etchant with its waters, each at 1 mol/L but for water, which is pure. Every method's barrier is along the path whose top is the lowest found by ωB97M-V, though it may start from a minimum beside that path, and every method's highest free energy is on that same path, which needn't be the lowest by the other methods. These calculations missed their check against measurements. ωB97M-V's barriers are 13 kJ/mol (17%) off on average for molecules in water, and order 49 of 53 clearly different pairs rightly, but its differences are about as far off as the measured ones are large. Against films' etch rates it's 27 kJ/mol (30%) off for Si, Ge and their compounds, and 44 (54%) too low for metals' oxides. It orders only 24 of 35 clear pairs of films rightly, and wrongly makes nitride faster than silica in dilute HF, and Ge slower than Si in H₂O₂."], "members": [{"member": "Si(NH₂)₃–NHSiH₃", "ωB97M-V": 12.2, "PBE0-D3(BJ)": 12.6, "r²SCAN-D4": 5.3, "LC-ωPBE-D3(BJ)": 8.5, "CCSD(T)": 17.4, "ωB97M-V in C-PCM": 23.1}, {"member": "Si(OSiH₃)(NH₂)₂–NHSiH₃", "ωB97M-V": 26.6, "PBE0-D3(BJ)": 24.5, "r²SCAN-D4": 15.3, "LC-ωPBE-D3(BJ)": 22.1, "ωB97M-V in C-PCM": 32.5}, {"member": "Si(OSiH₃)₂(NH₂)–NHSiH₃", "ωB97M-V": 26.0, "PBE0-D3(BJ)": 26.4, "r²SCAN-D4": 19.0, "LC-ωPBE-D3(BJ)": 24.7, "ωB97M-V in C-PCM": 34.4}, {"member": "Si(OSiH₃)₃–NHSiH₃", "ωB97M-V": 57.9, "PBE0-D3(BJ)": 61.0, "r²SCAN-D4": 51.5, "LC-ωPBE-D3(BJ)": 59.8, "ωB97M-V in C-PCM": 66.1}], "agreement": {"margin": 4.0, "all methods": {"on_each_member's_sign": {"agree": 4, "disagree": 0}, "on_each_pair's_order": {"agree": 5, "disagree": 0, "too_close_to_tell": 1}}, "PBE0-D3(BJ) against ωB97M-V": {"on_each_member's_sign": {"agree": 4, "disagree": 0}, "on_each_pair's_order": {"agree": 5, "disagree": 0, "too_close_to_tell": 1}, "mean_difference": 0.45, "mean_absolute_difference_as_percent_of_the_mean_size": 4.9, "mean_absolute_difference_in_changes_between_members_as_percent_of_their_mean_size": 11.3}, "r²SCAN-D4 against ωB97M-V": {"on_each_member's_sign": {"agree": 4, "disagree": 0}, "on_each_pair's_order": {"agree": 5, "disagree": 0, "too_close_to_tell": 1}, "mean_difference": -7.9, "mean_absolute_difference_as_percent_of_the_mean_size": 25.8, "mean_absolute_difference_in_changes_between_members_as_percent_of_their_mean_size": 10.7}, "LC-ωPBE-D3(BJ) against ωB97M-V": {"on_each_member's_sign": {"agree": 4, "disagree": 0}, "on_each_pair's_order": {"agree": 5, "disagree": 0, "too_close_to_tell": 1}, "mean_difference": -1.9, "mean_absolute_difference_as_percent_of_the_mean_size": 9.3, "mean_absolute_difference_in_changes_between_members_as_percent_of_their_mean_size": 15.7}, "ωB97M-V in C-PCM against ωB97M-V": {"on_each_member's_sign": {"agree": 4, "disagree": 0}, "on_each_pair's_order": {"agree": 5, "disagree": 0, "too_close_to_tell": 1}, "mean_difference": 8.35, "mean_absolute_difference_as_percent_of_the_mean_size": 27.2, "mean_absolute_difference_in_changes_between_members_as_percent_of_their_mean_size": 11.0}}}, {"quantity": "the free energy of the whole reaction with the neutral reagent, between separate molecules with no explicit water at 25 °C, in kJ/mol", "methods_and_checks": ["Each cluster is a free molecule, whose name gives the bond that breaks after a dash, or as atoms 1 and 2 of its SMILES, and one step's rate isn't a film's etch rate. The functionals' values are def2-TZVPD single points by PySCF 2.15.1, in SMD water unless another continuum is named, on B3LYP-D4's structures, which a learned potential proposed, and with B3LYP-D4's vibrations. Any CCSD(T) is Psi4 1.11's DLPNO, with MP2's correction to the basis limit and ωB97M-V's solvation. The separate reactants are the cluster alone, and the etchant with its waters, each at 1 mol/L but for water, which is pure.", "Against eight measured equilibria, ωB97M-V's net reactions are 28 kJ/mol (109%) too favourable for the four in which HF replaces a borate's OH, and 6 (47%) off on average for the rest.", "Against the NBS tables (Wagman et al., J. Phys. Chem. Ref. Data 11, Suppl. 2, 1982), ωB97M-V in SMD hydrates a lone HF 14 kJ/mol (43%) too weakly, and a water 4 kJ/mol (16%) too strongly, which by itself makes the side with HF too high."], "members": [{"member": "Si(NH₂)₃–NHSiH₃", "ωB97M-V": -86.1, "PBE0-D3(BJ)": -81.1, "r²SCAN-D4": -89.2, "LC-ωPBE-D3(BJ)": -81.9, "CCSD(T)": -83.0, "ωB97M-V in C-PCM": -86.6}, {"member": "Si(OSiH₃)(NH₂)₂–NHSiH₃", "ωB97M-V": -80.5, "PBE0-D3(BJ)": -75.7, "r²SCAN-D4": -84.8, "LC-ωPBE-D3(BJ)": -74.9, "CCSD(T)": -79.5, "ωB97M-V in C-PCM": -81.0}, {"member": "Si(OSiH₃)₂(NH₂)–NHSiH₃", "ωB97M-V": -71.6, "PBE0-D3(BJ)": -66.9, "r²SCAN-D4": -76.5, "LC-ωPBE-D3(BJ)": -64.8, "CCSD(T)": -72.2, "ωB97M-V in C-PCM": -73.5}, {"member": "Si(OSiH₃)₃–NHSiH₃", "ωB97M-V": -66.6, "PBE0-D3(BJ)": -61.6, "r²SCAN-D4": -71.6, "LC-ωPBE-D3(BJ)": -59.2, "CCSD(T)": -68.1, "ωB97M-V in C-PCM": -69.0}], "agreement": {"margin": 4.0, "all methods": {"on_each_member's_sign": {"agree": 4, "disagree": 0}, "on_each_pair's_order": {"agree": 5, "disagree": 0, "too_close_to_tell": 1}}, "PBE0-D3(BJ) against ωB97M-V": {"on_each_member's_sign": {"agree": 4, "disagree": 0}, "on_each_pair's_order": {"agree": 6, "disagree": 0}, "mean_difference": 4.87, "mean_absolute_difference_as_percent_of_the_mean_size": 6.4, "mean_absolute_difference_in_changes_between_members_as_percent_of_their_mean_size": 1.6}, "r²SCAN-D4 against ωB97M-V": {"on_each_member's_sign": {"agree": 4, "disagree": 0}, "on_each_pair's_order": {"agree": 6, "disagree": 0}, "mean_difference": -4.33, "mean_absolute_difference_as_percent_of_the_mean_size": 5.7, "mean_absolute_difference_in_changes_between_members_as_percent_of_their_mean_size": 9.3}, "LC-ωPBE-D3(BJ) against ωB97M-V": {"on_each_member's_sign": {"agree": 4, "disagree": 0}, "on_each_pair's_order": {"agree": 6, "disagree": 0}, "mean_difference": 6.0, "mean_absolute_difference_as_percent_of_the_mean_size": 7.9, "mean_absolute_difference_in_changes_between_members_as_percent_of_their_mean_size": 16.0}, "CCSD(T) against ωB97M-V": {"on_each_member's_sign": {"agree": 4, "disagree": 0}, "on_each_pair's_order": {"agree": 5, "disagree": 0, "too_close_to_tell": 1}, "mean_difference": 0.5, "mean_absolute_difference_as_percent_of_the_mean_size": 2.0, "mean_absolute_difference_in_changes_between_members_as_percent_of_their_mean_size": 22.8}, "ωB97M-V in C-PCM against ωB97M-V": {"on_each_member's_sign": {"agree": 4, "disagree": 0}, "on_each_pair's_order": {"agree": 6, "disagree": 0}, "mean_difference": -1.33, "mean_absolute_difference_as_percent_of_the_mean_size": 1.7, "mean_absolute_difference_in_changes_between_members_as_percent_of_their_mean_size": 10.5}}}]}